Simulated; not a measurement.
{"formula": "SrCa5Pd6", "space_group": "Immm", "property": "plasma frequency and Fermi velocity", "method": {"name": "r²SCAN", "program": "The DFT code and BoltzTraP2 26.3.1", "known_error": "In our tests on 28 metals, its plasma frequencies missed the measured ones by 13% in the median and were mostly too high, most of all in the magnets Fe and FeSn, at 1.7 and 2.6 times the measured."}, "notes": ["BoltzTraP2 interpolated the bands from 2428 irreducible k-points. The sums over the Fermi surface are at 300 K, without spin–orbit coupling. The plasma frequency is Drude's, unscreened. All electrons are taken to have one mean free path λ, which isn't calculated. Correlations that make electrons heavier are left out."], "values": {"plasma_frequency_eV": 4.15, "rms_fermi_velocity_1e5_m_per_s": 6.48, "resistivity_times_mean_free_path_1e-16_ohm_m2": 20.2, "lowest_plasma_frequency_eV": 4.14, "highest_plasma_frequency_eV": 4.17, "resistivity_times_mean_free_path_along_best_axis_1e-16_ohm_m2": 19.2, "resistivity_times_mean_free_path_along_worst_axis_1e-16_ohm_m2": 20.8}, "structure": {"cell": {"a": 5.026, "b": 7.028, "c": 15.063}, "sites": [["Sr", "2a", 0, 0, 0], ["Ca", "2d", 0.5, 0, 0.5], ["Ca", "4i", 0, 0, 0.3311], ["Ca", "4j", 0.5, 0, 0.1652], ["Pd", "4h", 0, 0.2299, 0.5], ["Pd", "8l", 0, 0.2601, 0.1714]], "relaxed_in": "r²SCAN", "starting_structure": "a calculated one from the Alexandria database"}, "ground_state": {"method": "r²SCAN", "program": "dft", "energy_above_hull_meV_per_atom": 30, "magnetic_order": "none"}, "notes_on_the_results": {"notes": ["The plasma frequency is 4.17 eV along c, 4.14 along a and 4.14 along b, with a root mean square of 4.15. On their own k-mesh, these sums have 0.35 states per eV and atom at the Fermi level.", "The resistivity times λ is 19.2 × 10⁻¹⁶ Ω m² along b, 20.7 along c and 20.8 along a, with a harmonic mean of 20.2."]}, "run_times": {"this_property": ["r²SCAN single point with band energies, 11 runs (12 atoms, 200 k-points): from 14 s (bands at 65 k-points) to 44 s (bands at 320 k-points) on 16 vCPUs (AMD EPYC), summing to 6.0 min.", "BoltzTraP2, band interpolation and Boltzmann transport, 5 runs (12 atoms, 6 bands): from 9 s (65 irreducible k-points) to 42 s (2,428 irreducible k-points) on 4 vCPUs (AMD EPYC), summing to 83 s.", "Together these used 1.7 vCPU-hours."]}}